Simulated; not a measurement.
{"title": "A matched pair for the selective deposition of ZrO₂: Zr(NMe₂)₄, with BuSH as the inhibitor, on Cu(111) and on SiO₂", "precursor": "Zr(NMe₂)₄ [tetrakis(dimethylamido)zirconium]", "inhibitor": "BuSH [butanethiol]", "co-reactant": "H₂O [water]", "series": ["Selective deposition: each precursor, after BuSH [butanethiol], on two surfaces. The first is bare Cu(111), and the second is amorphous SiO₂ with 4.1 OH per nm²", "Selective deposition: Zr(NMe₂)₄ [tetrakis(dimethylamido)zirconium], after each inhibitor, on two surfaces. The first is bare Cu(111), and the second is amorphous SiO₂ with 4.1 OH per nm²"], "method": "Plane-wave PAW DFT, on periodic slabs. Learned potentials quenched any glass and proposed the poses and paths, and r²SCAN+rVV10 refined the lowest, so it gives the structures, bond lengths and charges. The other functionals' energies are single points on those structures, with hybrids only where the slab has a gap. A lower pose or path may exist, and only a few sorts of first reaction were searched. On a layer those were up to three sorts at what is left of the surface, and one attack on the inhibitor.", "known_errors": "Such calculations failed our test of whether they predict a measured selectivity. A kinetic rule, which we fixed beforehand, turned their energies into a call of growth on one surface, on the other, or with no selectivity. It was right for 22 of 50 published cases (44%), where always saying “no selectivity” is right for 25. Of the 25 selective cases it got 6 and had 3 backwards, and it called 9 of the other 25 selective. Where all the functionals agreed it was right for 19 of 38. On 24 further cases it got 11, as does that same guess. This tests the slabs, the energies and that rule together, and says nothing of any one energy's accuracy. The simpler comparisons of rates that are given here weren't tested themselves, and neither they nor the methods' agreement should be read as a forecast of whether or where a film grows. Each surface is one small, ideal patch, which is taken to stay as it is. A rate is that of the most reactive site that was found, however scarce, so a face with few such sites can seem as reactive as one with many. Steps, grain boundaries, dirt, later reactions, the precursor's decomposition in the gas and the growth of nuclei are left out, so a ratio of first steps' rates isn't a film's selectivity. This method's transition states missed our check against measurements: r²SCAN+rVV10 put 18 of 19, mostly of small molecules on silicon and metals, lower against the gas than experiments do, and was off by 0.38 eV on average (76% of their mean size, or 3.7 decades in a rate at 250 °C), and rev-vdW-DF2 by 0.30 eV (59%). A second check judged r²SCAN+rVV10's mean errors by pass marks that we fixed beforehand. Its measurements are mostly of small molecules, and its desorptions mostly of weakly bound ones, near 200 K. The 55 free-energy barriers to desorption from metals were 22% off, mostly too high, which passes, but is no better than guessing one value for all (rev-vdW-DF2 was 30% off, mostly too low, and misses). Without Au and Ag r²SCAN+rVV10's error is 32%, which would miss. The 31 on bare oxides and graphite were 18% off, which passes (rev-vdW-DF2 was 29% off, and misses). The 20 prefactors of desorption were 1.5 decades off, mostly too high, which only just passes, but is no better than guessing one value for all. The 16 free-energy barriers to a first reaction on metals were 26% off, mostly too low, which misses (rev-vdW-DF2 was 26% off, mostly too low, and misses). The 14 free-energy barriers to a layer's decomposition on metals were 51% off, mostly too high, which misses, and is no better than guessing one value for all (rev-vdW-DF2 was 50% off, and misses). The worst was four times too high, in a perfect layer that left its fragments no free site, and 3 more layers gave no value. The 10 chances that a precursor reacts at a collision were 4.2 decades off, too high in 8, which misses, and is no better than guessing one value for all (rev-vdW-DF2 was 4.0 decades off, too high in 8, and misses). About half of those references are our estimates from the dose that saturates a face, whereas the calculation is for its best site. The 12 chances that H₂ or CH₄ reacts at a collision with a metal were 1.6 decades off, too high in 12, which passes (rev-vdW-DF2 was 1.0 decades off, too high in 10, and passes). The 43 full layers' densities were 27% off, which misses. On metals the outcome was right for 42 of 43 molecules that react on heating, and 18 of 27 that leave whole, which misses. Another 5 of its slowest cases hadn't ended. No rate was checked for a precursor of Mo, Ru or Hf, on a native oxide, or for any precursor on a layer. The SiO₂ slab isn't in its lowest form. The values here count from the slab as it was prepared, unless they say otherwise.", "definitions": "Energies are electronic ones, in eV, with no zero-point term. A binding energy, a top and a reaction energy count from the surface and the molecule apart, and are negative where they lie lower. A reaction's top is its highest saddle, or what stands in for one, and its products may lie higher still. Its barrier is that top above the whole molecule's bound state, as it's given. No barrier was searched between that state and the gas or a path's start, so the desorption barrier is taken as the binding's size. A reaction's values are those of the site where its path was followed, and its product may lie lower at another. A table of the fastest reaction's rates takes each method's own fastest at each temperature. But on a layer each reaction's way in from the gas was followed too, and gives the top where it's the harder step. A layer's loss counts from the intact layer, with any co-reactant apart. It's that of one of the better-held molecules, so a weaker one may go sooner, and the last ones later. A method that has no value for it is given r²SCAN+rVV10's in the fates. Those and the uptakes are a freshly dosed layer's, before any co-reactant. A star marks what is bound to the surface, and ·H a molecule or ligand that has taken up a hydrogen.", "rates": {"about": "Rates are by transition-state theory, from each named method's energies on r²SCAN+rVV10's structures, with a value for each temperature. The spread is the range of the methods' logarithms. rev-vdW-DF2 and optB88-vdW are close kin, so their agreement shows little. Gases are ideal, with their translation, rigid rotation, symmetry number and spin. Calculated vibrations are r²SCAN+rVV10's harmonic ones, of the whole molecule and of the surface's light atoms that it engages. A small imaginary one counts as real, and any under 50 cm⁻¹ is raised to that. Estimated vibrations come from a rule of ours, which turns a gas's rigid motions into soft vibrations and is fitted to calculated ones, so their prefactors are only typical ones. On 919 calculated states, most of them outside that fit, it misses the free energy's thermal part by 12% on average (about 13-fold in a rate at 280 °C), and by far more with bulky ligands, so it's shifted to match a like calculated state where there is one. For a bulky precursor that is bonded or reacting on an insulator's layer, that shift instead comes from fits of ours to how tightly its structure is held, made on about 4,000 calculated states. With each face left out in turn, they miss those states' thermal part by 5% on average (about threefold in a rate at 250 °C). They're less sure in the most crowded states, and at a top that is no saddle. On a conductor's layer the same fits are used, and are less sure, since they were made on insulators. They're corrected there by half of their mean miss on the clean face, for that precursor or else for others. Every site is taken to cover 0.2 nm², to match the calculated one, to ignore its neighbours and to trap each molecule that strikes it while it's empty. Desorption follows from that by detailed balance. “At once” marks a constant over kT/h, about 10¹³ s⁻¹, where this theory fails and no spread is given. A reaction's rate is how fast an unreacted site is converted for good, if that were its only reaction. A product can fall back until its by-product leaves, or until a further step uses it up, which is assumed to take a second. Only the time that a site spends unreacted is counted, so a rate can exceed that step's. A reaction with no barrier, whose product lies below the bound molecule, is taken straight from the gas, with no wait as that molecule, so its rate is an upper limit. A layer's group that leaves as a molecule counts as lost only once it's in the gas. An H atom that splits off an arriving molecule on a metal is assumed not to return. The rate includes the wait for a molecule, so it can't exceed the collisions, and methods that all reach that limit may still differ on the barrier. Tunnelling, other conformers and a weakly bound molecule's free gliding are left out, so the spread isn't the whole error. These are single steps on an ideal face, and not rates of growth.", "celsius": [150, 250, 350], "pressures_Pa": {"precursor": 10, "inhibitor": 100, "co-reactant": 100}}, "surfaces": {"Cu(111)": {"is": "bare Cu(111)", "work_function_eV": {"r²SCAN+rVV10": 4.93}}, "SiO₂": {"is": "amorphous SiO₂ with 4.1 OH per nm²", "note": "This is one patch of 1.5 nm² of one glass, whose sites differ from each other and from other patches'. It has strained small rings, and hollows about 5 Å deep.", "slab's_band_edges_from_the_vacuum_eV": {"r²SCAN+rVV10": {"highest_filled": -8.15, "lowest_empty": -1.93}, "HSE06-D3(BJ)": {"highest_filled": -9.09, "lowest_empty": -1.75}}}}, "precursor_on_the_clean_surfaces": {"Cu(111)": {"cell": "0.88 nm², 64 atoms before the gas, 4×4 k-points and 510 eV", "doubts": ["Some of these results are doubtful; see the notes after them."], "whole_molecule": {"held_by": "2 bonds between its N and the face's Cu and 4 bonds between its Zr and the face's Cu", "shortest_distances_Å": {"its N to the face's Cu": 2.04, "its Zr to the face's Cu": 2.91}, "its_most_stretched_bond": "Zr–N, by 12%", "bader_charge_of_the_bound_molecule_e": 0.05, "binding_energy_eV": {"r²SCAN+rVV10": -2.07, "rev-vdW-DF2": -1.43, "optB88-vdW": -1.67, "spread": "0.64 eV (31%)"}, "vibrations": "calculated", "desorption": {"log10_prefactor_per_second_at_250_C": 22.5, "log10_rate_constant_per_second": {"r²SCAN+rVV10": [-1.3, 3.3, 6.3], "rev-vdW-DF2": [6.3, 9.4, 11.5], "optB88-vdW": [3.4, 7.1, 9.6], "spread": [7.6, 6.1, 5.2]}}}, "fastest_reaction_by_r²SCAN+rVV10_at_250_C": {"equation": "Zr(NMe₂)₄ → C₈H₂₃N₄Zr* + H*, by C–H scission", "doubts": ["Some of these results are doubtful; see the notes after them."], "sort": "scission of one of its C–H bonds", "lengths_at_its_top_Å": {"C–H, parting": 1.68}, "bader_charge_of_the_gas's_atoms_at_its_end_e": 0.09, "reaction_energy_eV": {"r²SCAN+rVV10": -1.49, "rev-vdW-DF2": -0.93, "optB88-vdW": -1.11, "spread": "0.56 eV (38%)"}, "vibrations": "calculated and estimated", "log10_prefactor_per_second_at_250_C": 14.3, "notes_on_the_results": {"doubts": ["By r²SCAN+rVV10 at 250 °C its H could return within a second, so its rate holds only if that H is carried off.", "On its path the molecule comes near its periodic image, so the values include that contact.", "Its reaction energy is that of a lower form of the product, to which no way was calculated."]}}, "other_reactions": [{"equation": "Zr(NMe₂)₄ → Zr(NMe₂)₃* + NMe₂*", "doubts": ["Some of these results are doubtful; see the notes after them."], "r²SCAN+rVV10": {"reaction_energy_eV": -1.8}, "notes_on_the_results": {"doubts": ["At 250 °C its product mostly falls back.", "On its path the molecule comes near its periodic image, so the values include that contact.", "Its reaction energy is that of a lower form of the product, to which no way was calculated."]}}], "notes_on_the_results": {"doubts": ["The bound molecule comes within 2.7 Å of its periodic image, so its energy includes that contact."]}}}, "inhibitor_on_the_clean_surfaces": {"Cu(111)": {"cell": "0.88 nm², 64 atoms before the gas, 4×4 k-points and 510 eV", "whole_molecule": {"held_by": "1 bond between its S and the face's Cu", "shortest_distances_Å": {"its S to the face's Cu": 2.34}, "bader_charge_of_the_bound_molecule_e": 0.05, "binding_energy_eV": {"r²SCAN+rVV10": -1.14, "rev-vdW-DF2": -0.9, "optB88-vdW": -1.0, "spread": "0.24 eV (21%)"}, "vibrations": "calculated", "desorption": {"log10_prefactor_per_second_at_250_C": 17.3, "log10_rate_constant_per_second": {"r²SCAN+rVV10": [4.6, 7.0, 8.7], "rev-vdW-DF2": [7.4, 9.3, 10.6], "optB88-vdW": [6.3, 8.4, 9.9], "spread": [2.8, 2.3, 1.9]}}}, "fastest_reaction_by_r²SCAN+rVV10_at_250_C": {"equation": "BuSH → SBu* + H*, by S–H scission", "doubts": ["Some of these results are doubtful; see the notes after them."], "sort": "scission of its S–H bond", "lengths_at_its_top_Å": {"S–H, parting": 1.67}, "bader_charge_of_the_gas's_atoms_at_its_end_e": -0.68, "vibrations": "calculated", "log10_prefactor_per_second_at_250_C": 13.1, "notes_on_the_results": {"doubts": ["Its reaction energy is that of a lower form of the product, to which no way was calculated."]}}, "other_reactions": [{"equation": "BuSH → SH* + C₄H₉*", "doubts": ["Some of these results are doubtful; see the notes after them."], "notes_on_the_results": {"doubts": ["At 250 °C its product mostly falls back.", "Its reaction energy is that of a lower form of the product, to which no way was calculated."]}}]}, "SiO₂": {"cell": "1.45 nm², 101 atoms before the gas, 1×1 k-points and 540 eV", "whole_molecule": {"held_by": "2 hydrogen bonds between its S and the face's H", "shortest_distances_Å": {"its S to the face's H": 2.17}, "bader_charge_of_the_bound_molecule_e": 0.09, "binding_energy_eV": {"r²SCAN+rVV10": -0.94, "rev-vdW-DF2": -0.9, "optB88-vdW": -1.14, "HSE06-D3(BJ)": -1.03, "ωB97M-V": -0.94, "spread": "0.24 eV (26%)"}, "vibrations": "calculated", "desorption": {"log10_prefactor_per_second_at_250_C": 17.4, "log10_rate_constant_per_second": {"r²SCAN+rVV10": [7.6, 9.5, 10.8], "rev-vdW-DF2": [8.1, 9.9, 11.1], "optB88-vdW": [5.2, 7.5, 9.1], "HSE06-D3(BJ)": [6.5, 8.6, 10.0], "ωB97M-V": [7.6, 9.5, 10.8], "spread": [2.9, 2.4, 2.0]}}}, "fastest_reaction_by_r²SCAN+rVV10_at_250_C": {"equation": "OH* + BuSH → SBu* + H₂O", "sort": "condensation of its S–H with the face's O–H group", "lengths_at_its_top_Å": {"S–H, parting": 1.68, "Si–O, parting": 1.74, "H–O, forming": 1.16, "Si–S, forming": 2.47}, "desorption_barrier_of_the_by_product_eV": {"r²SCAN+rVV10": 0.2, "rev-vdW-DF2": 0.06, "optB88-vdW": 0.13, "HSE06-D3(BJ)": 0.06, "ωB97M-V": 0.17, "spread": "0.14 eV (70%)"}, "vibrations": "calculated", "log10_prefactor_per_second_at_250_C": 11.9}, "other_reactions": [{"equation": "BuSH → SBu* + H*, by S–H scission, opening one of the face's Si–O bonds", "notes_on_the_results": {"doubts": ["At 250 °C its product mostly falls back.", "A path with a saddle 0.12 eV lower was passed over, for its poorer product or its other stages."]}}]}}, "inhibitor_layers": {"Cu(111)": {"form": "a layer of C₄H₉S from BuSH, held by S–Cu bonds (BuSH → C₄H₉S* + ½ H₂)", "molecules_in_the_cell": 9, "molecules_per_nm2": 6.1, "height_Å": 7.9, "bonds_to_the_face": {"S–Cu": {"for_each_molecule": 3.0, "mean_Å": 2.31}}, "share_of_the_face_hidden_from_above": 0.97, "widest_opening_from_above_Å": 0.4, "widest_opening_with_one_missing_Å": 2.2, "energy_of_adding_the_first_eV": {"r²SCAN+rVV10": -1.59, "rev-vdW-DF2": -1.2, "optB88-vdW": -1.23, "spread": "0.39 eV (25%)"}, "loss_by_heat": {"equation": "C₄H₉S* → C₄H₉* + S*", "doubts": ["Some of these results are doubtful; see the notes after them."], "reaction_energy_eV": {"r²SCAN+rVV10": 1.39, "rev-vdW-DF2": 1.29, "optB88-vdW": 1.25, "spread": "0.14 eV (10%)"}, "vibrations": "calculated and estimated", "log10_rate_of_crossing_its_top_per_molecule_per_second": {"r²SCAN+rVV10": [-5.1, -1.6, 0.7], "rev-vdW-DF2": [-3.7, -0.5, 1.7], "optB88-vdW": [-3.4, -0.3, 1.9], "spread": [1.7, 1.3, 1.2]}, "notes_on_the_results": {"doubts": ["By r²SCAN+rVV10 at 250 °C its product mostly falls back, so its rate of crossing is an upper limit on its decomposing by this path.", "In C₄H₉S* → C₄H₉* + S* nothing was followed to the gas. Its products lie where the path ended, which may be far above their lowest places. So the molecule may decompose nearly as fast as it crosses that top."]}}, "loss_by_H₂O": {"equation": "C₄H₉S* + H₂O → BuSH + OH*", "doubts": ["Some of these results are doubtful; see the notes after them."], "reaction_energy_with_the_by_product_in_the_gas_eV": {"r²SCAN+rVV10": 1.75, "rev-vdW-DF2": 1.65, "optB88-vdW": 1.76, "spread": "0.11 eV (6%)"}, "the_same_with_the_product_settled_to_a_lower_form_which_the_rates_do_not_use_eV": {"r²SCAN+rVV10": 1.51, "rev-vdW-DF2": 1.42, "optB88-vdW": 1.52, "spread": "0.10 eV (7%)"}, "vibrations": "calculated", "notes_on_the_results": {"doubts": ["A stretch of its way has no located saddle, and a higher one may lie there.", "This is of H₂O's binding. No bound state of the whole molecule was found."]}}}, "SiO₂": {"form": "a layer of C₄H₉S from BuSH, held by S–Si bonds, in place of some of the face's OH (BuSH + OH* → C₄H₉S* + H₂O)", "molecules_in_the_cell": 5, "molecules_per_nm2": 3.4, "height_Å": 3.5, "bonds_to_the_face": {"S–Si": {"for_each_molecule": 1.0, "mean_Å": 2.11}}, "share_of_the_face_hidden_from_above": 0.94, "widest_opening_from_above_Å": 1.6, "widest_opening_with_one_missing_Å": 2.4, "face's_protons_left_in_the_cell": {"O–H": 1}, "energy_of_adding_the_first_eV": {"r²SCAN+rVV10": 0.24, "rev-vdW-DF2": 0.19, "optB88-vdW": 0.06, "HSE06-D3(BJ)": 0.06, "ωB97M-V": 0.2, "spread": "0.18 eV (75%)"}, "notes_on_the_results": {"doubts": ["By r²SCAN+rVV10 this form wouldn't be taken up in 100 s at 100 Pa and then stay for a second, between 100 and 300 °C, so the layer may not form.", "At 200 °C, with the inhibitor at 100 Pa and what it gives off at 0.1 Pa, this layer's free energy is about 1.7 eV a cell above that of the clean face, by r²SCAN+rVV10 and a lone molecule's thermal terms. So it would fill only with more of the inhibitor, or less of that gas."]}}}, "precursor_on_a_full_layer": {"Cu(111)": {"note": "These take the layer as given, though r²SCAN+rVV10 doesn't show it to stay at 350 °C.", "cell": "1.48 nm², with 234 atoms in the slab and its layer, 2×2 k-points and a cutoff of 510 eV", "not_searched": ["The products of scission of its Zr–NMe₂ bond didn't keep their bonds as DFT relaxed them."], "whole_molecule": {"held_by": "no bond or hydrogen bond, going by distances", "shortest_distances_Å": {"its H to an inhibitor's H": 2.26}, "height_of_its_Zr_above_the_undisturbed_layer's_highest_heavy_atom_Å": 4.5, "bader_charge_of_the_bound_molecule_e": 0.01, "binding_energy_eV": {"r²SCAN+rVV10": -0.46, "rev-vdW-DF2": -0.43, "optB88-vdW": -0.68, "spread": "0.25 eV (54%)"}, "vibrations": "estimated", "desorption": {"log10_rate_constant_per_second": {"r²SCAN+rVV10": ["at once", "at once", "at once"], "rev-vdW-DF2": ["at once", "at once", "at once"], "optB88-vdW": [12.2, "at once", "at once"]}}}}, "SiO₂": "It wasn't calculated, since this layer isn't shown to stay at any of these temperatures, by any of the methods."}, "precursor_on_a_layer_with_one_molecule_missing": {"Cu(111)": {"note": "These take the layer as given, though r²SCAN+rVV10 doesn't show it to stay at 350 °C.", "cell": "1.48 nm², with 220 atoms in the slab and its layer, 2×2 k-points and a cutoff of 510 eV", "whole_molecule": {"held_by": "no bond or hydrogen bond, going by distances", "shortest_distances_Å": {"its H to an inhibitor's H": 2.02}, "height_of_its_Zr_above_the_undisturbed_layer's_highest_heavy_atom_Å": 2.3, "bader_charge_of_the_bound_molecule_e": 0.02, "binding_energy_eV": {"r²SCAN+rVV10": -0.69, "rev-vdW-DF2": -0.54, "optB88-vdW": -0.91, "spread": "0.37 eV (54%)"}, "vibrations": "estimated", "desorption": {"log10_rate_constant_per_second": {"r²SCAN+rVV10": [12.1, "at once", "at once"], "rev-vdW-DF2": ["at once", "at once", "at once"], "optB88-vdW": [9.4, 11.3, 12.5]}}}, "fastest_reaction_by_r²SCAN+rVV10_at_250_C": {"equation": "Zr(NMe₂)₄ → C₈H₂₃N₄Zr* + H*, by C–H scission", "doubts": ["Some of these results are doubtful; see the notes after them."], "sort": "scission of one of its C–H bonds", "lengths_at_its_top_Å": {"C–H, parting": 2.38}, "reaction_energy_eV": {"r²SCAN+rVV10": 0.51, "rev-vdW-DF2": 0.78, "optB88-vdW": 0.45, "spread": "0.33 eV (65%)"}, "vibrations": "estimated", "log10_prefactor_per_second_at_250_C": 10.5, "notes_on_the_results": {"doubts": ["Its product has a ZrC₈H₂₃N₄ with no bond to the face or the layer. Whether that would stay wasn't calculated."]}}, "other_reactions": [{"equation": "Zr(NMe₂)₄ → Zr(NMe₂)₃* + NMe₂*", "doubts": ["Its way in between the inhibitors wasn't followed all the way from the gas, and may have a higher point.", "Some of these results are doubtful; see the notes after them."], "r²SCAN+rVV10": {"reaction_energy_eV": 2.02}, "notes_on_the_results": {"doubts": ["At 250 °C its product mostly falls back.", "Its saddle wasn't followed down to the reactants and the products.", "Its product has a ZrC₆H₁₈N₃ with no bond to the face or the layer. Whether that would stay wasn't calculated.", "The search drew one of the face's own Cu atoms 2.2 Å up, and the energies include that. No barrier to that was calculated.", "The search drew one of the face's own Cu atoms 2.0 Å up in the products, and the energies include that. No barrier to that was calculated."]}}]}, "SiO₂": "It wasn't calculated, since this layer isn't shown to stay at any of these temperatures, by any of the methods."}, "comparison": {"about": "These are calculated steps on ideal slabs, and no forecast of whether or where a film grows, even where the methods agree. A rule that we built on such steps called 22 of 50 published cases of selective deposition rightly (44%), where always saying “no selectivity” gets 25. What follows comes from the same states as the rates above. The precursor's uptake is how often an empty site gains it for at least a second. Where the bound molecule stays that long, every collision is assumed to count, less any that a calculated saddle before that state turns back. Otherwise it's the collisions times the chance of its likeliest reaction that leaves its central atom there. It has a range where a product can fall back or carry that atom off, or where the whole molecule, if it ignored its neighbours, would fill most sites but leaves within a second, as the further step that uses that state up takes a second or no time. Where r²SCAN+rVV10 has a by-product leave within that second, its calculated exit is the further step, and gives no range. By our own criterion the inhibitor stays where a lone molecule takes the layer's form within 100 s at 100 Pa, and then can't return to the gas within a second. A form that loses an H to a metal, or an acidic one to a bare metallic nitride's N or a metal's adsorbed O (whose hop to the metal is assumed), stays instead unless it's over 0.2 eV uphill in free energy, with that H adsorbed or gone as H₂ at 0.1 Pa, and always where we lack the H's energy. The layer is then taken to be complete, unless heat removes one of its molecules, or takes one over the top of a scission on a metal (other than a β hydrogen's), within a second, which may only thin it, and the precursor then has no rate. Nor has it where a form that wouldn't last crosses such a top, or loses one of two fragments other than H, sooner than it returns to the gas. Otherwise, where no form stays the surface is taken to be clean, though a few molecules may still break there, and where only another form does, whose layer wasn't calculated, the precursor has no rate. A layer is full by our own cut-off on what a further molecule gains, and a missing molecule's site is as it was before the inhibitor came. Further bonds, cross-links and reactions of a molecule's leftover ligands are left out, and only a few sorts of loss were searched. A form that has given off a by-product is assumed not to return, though on a hydroxylated oxide it might, by taking a neighbouring OH's proton.", "the_inhibitor's_fate": {"Cu(111)": {"r²SCAN+rVV10": ["stays", "stays", "may decompose"], "rev-vdW-DF2": ["stays", "stays", "may decompose"], "optB88-vdW": ["stays", "stays", "thins or decomposes"]}, "SiO₂": {"r²SCAN+rVV10": ["reacts too slowly to stay", "reacts too slowly to stay", "reacts too slowly to stay"], "rev-vdW-DF2": ["reacts too slowly to stay", "reacts too slowly to stay", "reacts too slowly to stay"], "optB88-vdW": ["reacts too slowly to stay", "reacts too slowly to stay", "reacts too slowly to stay"], "HSE06-D3(BJ)": ["reacts too slowly to stay", "reacts too slowly to stay", "reacts too slowly to stay"], "ωB97M-V": ["reacts too slowly to stay", "reacts too slowly to stay", "reacts too slowly to stay"]}}, "log10_of_the_precursor's_uptake_on_Cu(111)_over_that_on_SiO₂": {"without the inhibitor": {"r²SCAN+rVV10": [0.0, 0.0, 0.0], "rev-vdW-DF2": [-0.1, -1.1, -2.2], "optB88-vdW": [0.0, -0.1, -0.9], "spread": [0.1, 1.1, 2.2]}}, "at_250_C": {"the inhibitor": "By r²SCAN+rVV10, on Cu(111) the inhibitor stays, and on SiO₂ it reacts too slowly to stay. On Cu(111) heat breaks up a better-held molecule of the layer in very roughly 10^2 s (C₄H₉S* → C₄H₉* + S*, +1.4 eV), though its fragments lie so high, where its path ended, that they would nearly always rejoin. What that leaves can differ from the calculated gap.", "without the inhibitor": "By r²SCAN+rVV10, on Cu(111) the precursor is taken up by reacting (Zr(NMe₂)₄ → C₈H₂₃N₄Zr* + H*, by C–H scission), at about 10^4 s⁻¹. On Cu(111) that holds only if the H that it loses doesn't return. On SiO₂ the precursor is taken up by reacting (O–H* + Zr(NMe₂)₄ → O–Zr(NMe₂)₃* + HNMe₂, with further changes of bonds), at about 10^4 s⁻¹. On SiO₂ DFT didn't search for a barrier on the way to that path's start, so the rate may be too high. Its calculated uptake is within tenfold on the two by r²SCAN+rVV10 and optB88-vdW, but at least tenfold faster on SiO₂ by rev-vdW-DF2. It's over 1 s⁻¹ on both by all 3 methods."}}, "run_times": {"about": "Measured hours of all the calculations that this pair draws on, most of which other records share. A card is a GPU.", "programs": ["dft", "dft", "PET-MAD-S 1.6.0", "dft-python", "simple-dftd3 1.7"], "r²SCAN+rVV10": {"core_hours": 1764.14}, "rev-vdW-DF2": {"core_hours": 280.64}, "optB88-vdW": {"core_hours": 251.38}, "HSE06-D3(BJ)": {"core_hours": 6.44, "card_hours": 0.09}, "ωB97M-V": {"core_hours": 11.71, "card_hours": 0.15}, "searches, and other runs": {"core_hours": 1056.77, "card_hours": 0.28}}}